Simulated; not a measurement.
{"formula": "CuV2O6", "space_group": "C2/c", "property": "electronic permittivity and Born charges", "method": {"name": "HSE06 perturbation theory, with the ions held, on the structure from r²SCAN, in its magnetic order", "program": "dft", "known_error": "In our tests of HSE06 on 15 magnetic insulators, beside four in which it gave no value or didn't finish, the electronic permittivity was typically 6% from the measured one, and no crystal's mean error was much over 10%, except in two compounds of Eu, whose values were 20 and 51% too high."}, "notes": ["The indices and the reflectance, at normal incidence, hold well below the gap and above the vibrations, and the polarisability is by Clausius and Mossotti's relation. A single permittivity is a mean over directions, and the single index and the reflectance follow from the mean electronic permittivity. The principal indices are listed lowest first, and the birefringence is their spread.", "Tensors have x along a and y in the plane of a and b, and a Born tensor is that of the atom at its site's listed position, with a row for each direction of the field. An element's sites are numbered in the structure's order.", "The structure's stability wasn't tested in HSE06.", "The remaining notes are on the crystal's structure and ground state.", "r²SCAN can choose the wrong magnetic order, or give one to a crystal that really has none."], "caution": "Some of these results are doubtful; see the notes after them.", "values": {"electronic_permittivity": 4.21, "refractive_index": 2.05, "principal_refractive_indices": [2.007, 2.038, 2.109], "birefringence": 0.102, "reflectance_below_the_gap": 0.119, "electronic_polarisability_Å3_per_formula_unit": 14.5, "electronic_permittivity_tensor": [[4.24, 0, -0.21], [0, 4.15, 0], [-0.21, 0, 4.24]], "born_charges_e": [{"site": "Cu", "mean": 2.66, "tensor": [[3.27, 0, 0.04], [0, 2.85, 0], [0.14, 0, 1.86]]}, {"site": "V", "mean": 4.73, "tensor": [[4.15, 0.71, -0.64], [0.52, 4.21, 0.02], [-0.72, 0.32, 5.82]]}, {"site": "O1", "mean": -1.76, "tensor": [[-3.1, -0.51, -0.61], [-0.8, -1.01, 0.07], [-0.47, -0.06, -1.18]]}, {"site": "O2", "mean": -2.47, "tensor": [[-1.26, -0.65, 1.14], [-0.49, -1.39, 1.49], [1.11, 2.2, -4.75]]}, {"site": "O3", "mean": -1.83, "tensor": [[-1.42, -1.54, 0.09], [-0.99, -3.24, 0.06], [0.01, -0.2, -0.82]]}]}, "structure": {"cell": {"a": 9.654, "b": 8.592, "c": 5.924, "beta": 107.25}, "sites": [["Cu", "4e", 0, 0.0782, 0.25], ["V", "8f", 0.1986, 0.4095, 0.2288], ["O", "8f", 0.1202, 0.0854, 0.6804], ["O", "8f", 0.1369, 0.4879, 0.9398], ["O", "8f", 0.1433, 0.2269, 0.2258]], "relaxed_in": "r²SCAN", "starting_structure": "a calculated one from the Alexandria database"}, "ground_state": {"method": "r²SCAN", "program": "dft", "energy_above_hull_meV_per_atom": 7, "magnetic_order": "antiferromagnetic"}, "notes_on_the_results": {"notes": ["Where the gap without exact exchange is narrow or closed, as it is here, HSE06's electronic permittivity can be far off.", "The remaining notes are on the crystal's structure and ground state.", "The crystal lies 7 meV per atom above another structure of this formula, one from the Materials Project in space group P-1.", "Without a U, the gap in r²SCAN of a compound with moments on an open d shell can be several times too narrow."]}, "run_times": {"this_property": ["HSE06 single point (18 atoms, 40 k-points, spin-polarised): 87 s on 16 vCPUs (Intel Xeon).", "HSE06 DFPT permittivity and Born charges with their ground state (18 atoms, 40 k-points, further k-points of its own for the field's response, spin-polarised): 5.6 min on 32 vCPUs (Intel Xeon).", "Together these used 3.4 vCPU-hours."]}}